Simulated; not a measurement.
{"formula": "ScNi5Ge2", "space_group": "Immm", "property": "relaxed structure and formation energy", "method": {"name": "r²SCAN", "program": "dft", "known_error": "On alloys and other crystals with few anions or none in our tests, it missed measured formation enthalpies by 0.05 eV per atom and volumes by 1.5% on average. Its competing phases and elements may have used any of our builds. Put on one zero, their energies agreed within 0.13 meV per atom in nine of ten, but about one magnetic run in fifty ended in another state."}, "notes": ["A learned potential took the relaxation's first steps, and DFT finished it. No distortion of lower symmetry was looked for, except any that an order of spins or orbitals brings, so the crystal may be unstable against one.", "The hull is built from a list of measured and predicted phases of these elements, in the same method. Most of those were relaxed by a learned potential and then loosely by DFT, which in a few left the potential's cell as it was.", "In our tests the cohesive energies of 22 transition metals missed by 0.4 eV per atom on average, and a compound carries its elements' errors in proportion.", "The states at the Fermi level are averaged over about 0.1 eV.", "A label such as Ni1 counts that element's sites, in the structure's order.", "The formation energy is relative to hcp Sc (ferromagnetic in r²SCAN, unlike the real metal; the moments lower that metal by about 40 meV per Sc atom), ferromagnetic fcc Ni and diamond Ge.", "Our list of phases has no other structure of this formula, so none was compared."], "values": {"formation_energy_eV_per_atom": -0.381, "energy_above_hull_meV_per_atom": 81, "cohesive_energy_eV_per_atom": 4.76, "band_gap_eV": 0.0, "states_at_fermi_level_per_eV_per_atom": 0.6, "unenhanced_sommerfeld_coefficient_mJ_per_K2_per_mol_of_atoms": 1.41, "density_g_per_cm3": 7.66, "volume_Å3_per_atom": 13.11, "magnetic_order": "none", "dimensions_of_bonding": 3, "is_polar": false, "nearest_neighbours_Å": {"Ni–Ge": 2.28, "Sc–Ge": 2.82}, "neighbours": {"Sc": "4 Ge at 2.82 Å, 10 Ni (8 at 2.98 and 2 at 3.33 Å) and 2 Sc at 3.47 Å", "Ni1": "2 Ge at 2.32 Å and 8 Ni at 2.49 Å", "Ni2": "3 Ge (1 at 2.28 and 2 at 2.39 Å), 6 Ni at 2.49 to 2.79 Å and 2 Sc at 2.98 Å", "Ge": "7 Ni (2 at 2.28, 1 at 2.32 and 4 at 2.39 Å) and 2 Sc at 2.82 Å"}, "shortest_distances_of_other_pairs_Å": {"Ge–Ge": 3.47}, "lowest_mixture_of_other_formulas": [{"formula": "Sc6Ni16Ge7", "space_group": "Fm-3m", "share_of_atoms": 0.544, "formation_energy_eV_per_atom": -0.6, "structure_is_from": "the Materials Project"}, {"formula": "Ni3Ge", "space_group": "Pm-3m", "share_of_atoms": 0.383, "formation_energy_eV_per_atom": -0.244, "structure_is_from": "the Materials Project"}, {"formula": "Sc6Ni18Ge11", "space_group": "Immm", "share_of_atoms": 0.073, "formation_energy_eV_per_atom": -0.58, "structure_is_from": "the Materials Project"}], "energy_above_that_mixture_meV_per_atom": 81}, "structure": {"cell": {"a": 3.469, "b": 6.655, "c": 9.087}, "sites": [["Sc", "2a", 0, 0, 0], ["Ni", "2d", 0.5, 0, 0.5], ["Ni", "8l", 0, 0.1897, 0.3615], ["Ge", "4j", 0.5, 0, 0.2452]], "relaxed_in": "r²SCAN", "before_relaxation": {"source": "a calculated one from the Alexandria database", "space_group": "Immm", "cell": {"a": 3.458, "b": 6.759, "c": 9.24}, "sites": [["Sc", "2a", 0, 0, 0], ["Ni", "2d", 0.5, 0, 0.5], ["Ni", "8l", 0, 0.1915, 0.3623], ["Ge", "4j", 0.5, 0, 0.245]]}}, "notes_on_the_results": {"notes": ["No lower state came from starting with parallel or opposed spins."]}, "run_times": {"relaxation_and_ground_state": ["The learned potential PET-OMat, first guess at the structure, which DFT may not use (8 atoms): 8 s on 4 vCPUs (AMD EPYC).", "r²SCAN single point, 8 runs: from 7 s (8 atoms, 360 k-points, light settings) to 35 s (8 atoms, 864 k-points) on 4 vCPUs, summing to 2.6 min.", "r²SCAN single point, 3 runs (16 atoms, spin-polarised, light settings): from 20 s to 31 s (both of those: 180 k-points) on 16 vCPUs (Intel Xeon), summing to 72 s.", "r²SCAN relaxation (8 atoms, 384 k-points, 6 steps): 8 s on 16 vCPUs (Intel Xeon).", "r²SCAN single point with band energies (8 atoms, 432 k-points, bands at 353 k-points): 10 s on 16 vCPUs (Intel Xeon).", "Together these used 35 vCPU-minutes."]}}